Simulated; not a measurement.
{"formula": "Ra2Ni(OH)6", "space_group": "P2_1/c", "property": "Bader charges", "method": {"name": "r²SCAN+U (U = 2.4 eV on Ni), with Bader's analysis of the density", "program": "our DFT code", "known_error": "In our tests on over 100 crystals, our DFT code's and VASP's mean charges of an element differed by 0.01 e in the median, and by about 0.3 e at most, in perchlorates, where our DFT code's match a calculation with all the electrons."}, "notes": ["A Bader charge is not an oxidation state: in a salt it's usually smaller, and in an alloy it also counts how the atoms share the space.", "Our own script averages the atoms' charges, and gives any maximum of the density on a bond between two like atoms of a non-metal or metalloid to those atoms.", "The values leave out spin–orbit coupling.", "The remaining notes are on the crystal's structure and ground state.", "Nearly all the compounds of Ra from which the hull is built are copies of like elements' compounds, so a missing competing phase is likelier than usual.", "In our tests on oxides of divalent Mn or Ni, the gap in r²SCAN with a U was mostly too narrow, by up to 1.8 eV.", "r²SCAN+U can choose the wrong magnetic order, or give one to a crystal that really has none."], "structure": {"cell": {"a": 6.498, "b": 6.098, "c": 10.183, "beta": 126.04}, "sites": [["Ra", "4e", 0.2697, 0.0211, 0.7623], ["Ni", "2a", 0, 0, 0], ["O", "4e", 0.1778, -0.0075, 0.2565], ["O", "4e", 0.2522, 0.7525, 0.0365], ["O", "4e", 0.2847, 0.2238, 0.0404], ["H", "4e", 0.243, 0.167, 0.4594], ["H", "4e", 0.2379, 0.6793, 0.9471], ["H", "4e", 0.36, 0.5257, 0.8192]], "relaxed_in": "r²SCAN+U (U = 2.4 eV on Ni)", "starting_structure": "a guess, made by putting other elements into another crystal's structure, with its cell estimated from like compounds, by learned potentials and a fit to DFT's volumes"}, "values": {"mean_charges_e": {"Ra": 1.66, "Ni": 1.36, "O": -1.32, "H": 0.53}, "mean_basin_volumes_Å3": {"Ra": 25.8, "Ni": 9.3, "O": 14.8, "H": 2.3}}, "ground_state": {"method": "r²SCAN+U", "program": "our DFT code", "energy_above_hull_meV_per_atom": 0, "magnetic_order": "antiferromagnetic"}, "run_times": {"this_property": ["Our DFT code, r²SCAN+U single point with Bader charges (30 atoms, 120 k-points, spin-polarised): 1.9 min on 16 vCPUs (Intel Xeon)."]}}